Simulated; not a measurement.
{"formula": "Pt12In3Al", "space_group": "P4/mmm", "property": "orbital make-up of the electronic states", "method": {"name": "r²SCAN, with Löwdin's projections of the states", "program": "our DFT code", "known_error": "In our tests on 61 crystals, our DFT code and VASP agreed within 0.05 eV on a centre and 1 point on a share nine times in ten, but another choice of orbitals often changes a share by 10 to 60% of itself, and typically moves a centre by 0.1 eV, or by 0.3 for an early metal's d and 0.7 for a metal's p."}, "notes": ["Our DFT code projects the states on free atoms' orbitals, made orthogonal by Löwdin's method, and our own script averages over energy, so counts and shares are approximate.", "A shell's centre is the mean energy of the middle 80% of its filled states, over all its element's atoms, and its marks are the means around their 10% and 90% points. Its count includes its share of the bonds, so a formally empty shell has one too.", "Energies are from the Fermi level, and states are counted down to −12 eV, or −17 for In 5s, In 5p and Al 3p. A shell may have gaps between its marks, so its centre is a mean and needn't be a level. Weight in a distant band can pull a mark far out, and the centre too.", "Densities of states are of both spins, and are converged to about 5%, except beside narrow peaks and in dips. Those at the Fermi level are averaged over about 0.1 eV, so beside a steep edge they take in its tail.", "The rest of the states lies in shells that aren't named, such as most elements' outer s, or in no orbital, as between the atoms. Most metals' empty p shells aren't projected on, so their neighbours' counts and shares take in part of that weight.", "These states are calculated without spin–orbit coupling, which would split In 5p and Pt 5d."], "values": {"filled_shells": {"Pt 5d": {"electrons_per_atom": 9.0, "centre_eV": -3.23, "lower_mark_eV": -5.7, "upper_mark_eV": -1.0}, "In 5s": {"electrons_per_atom": 1.2, "centre_eV": -6.34, "lower_mark_eV": -9.1, "upper_mark_eV": -0.6}, "In 5p": {"electrons_per_atom": 2.0, "centre_eV": -4.73, "lower_mark_eV": -7.7, "upper_mark_eV": -1.6}, "Al 3p": {"electrons_per_atom": 2.1, "centre_eV": -5.01, "lower_mark_eV": -7.8, "upper_mark_eV": -1.7}}, "states_at_the_fermi_level_per_eV_per_atom": 0.76, "mean_states_per_eV_per_atom_in_ranges_from_the_fermi_level": {"−1.5 to 0 eV": 0.91, "−0.3 to 0 eV": 0.77, "0 to 0.3 eV": 0.58, "0 to 1.5 eV": 0.25}, "shares_at_the_fermi_level_percent": {"Pt 5d": 85, "In 5s": 4, "In 5p": 3, "Al 3p": 1, "the rest": 7}, "states_at_the_fermi_level_per_eV_per_atom_of_its_element": {"Pt 5d": 0.86, "In 5s": 0.16, "In 5p": 0.1, "Al 3p": 0.11}}, "structure": {"cell": {"a": 3.983, "c": 15.946}, "sites": [["Pt", "1a", 0, 0, 0], ["Pt", "1b", 0, 0, 0.5], ["Pt", "2g", 0, 0, 0.255], ["Pt", "4i", 0, 0.5, 0.1271], ["Pt", "4i", 0, 0.5, 0.3831], ["In", "1c", 0.5, 0.5, 0], ["In", "2h", 0.5, 0.5, 0.2537], ["Al", "1d", 0.5, 0.5, 0.5]], "relaxed_in": "r²SCAN", "starting_structure": "a calculated one from the Alexandria database"}, "ground_state": {"method": "r²SCAN", "program": "our DFT code", "energy_above_hull_meV_per_atom": 6, "magnetic_order": "none"}, "notes_on_the_results": {"notes": ["Within 1.5 eV of the Fermi level the density of states, per eV and atom and averaged over about 0.1 eV, is highest (1.52) at the lower end of that range. Within 1.5 eV of the Fermi level it is lowest (0.059) at +0.75 eV."]}, "run_times": {"this_property": ["Our DFT code, r²SCAN single point with density of states (16 atoms, 243 k-points, 1,445-point k-mesh for the density of states): 29 s on 16 vCPUs (AMD EPYC)."]}}